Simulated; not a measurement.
{"material": "P6₃/mmc Ru(10-10) on P6/mmm ThIr₅(10-10)", "family": "joints between two conductors", "design": {"substrate": "ThIr5", "film": "Ru", "fit": 1}, "method": "One abrupt interface between two stoichiometric slabs in vacuum, at 0 K, with the film strained to the substrate. Indices are on the axes of each space group's standard setting. Each crystal was relaxed beforehand in r²SCAN+rVV10 in VASP. The learned potential PET-MAD ranked its faces and endings, and with D3 chose the arrangement, and but for magnetic metals and some other magnets set the film's thinning and inner displacements and each slab's far face, which DFT holds as they are. r²SCAN+rVV10 in our DFT code (PAW, 480 eV, dipole correction) relaxed up to 6 Å on each side of the interface, and the same atoms of each slab alone, for up to three pairs of endings. The values are those of the pair with the highest work of separation less the cost of its two cuts, which is the potential's less what the bare slabs gain in DFT.", "check_against_measurements": {"summary": "The works were compared with published values for 30 pairs. The 6 pairs of solid elements, whose values rest on estimated surface energies, were 0.27 J/m² off (root mean square), but the 24 of a metal on a carbide, nitride or boride, mostly measured as liquid drops and then raised by 28% (the median by which the solid metals' calculated surface energies exceed their liquids' measured surface tensions), were 1.3 J/m² too high on average, and their differences hardly beat predicting none (1.15 against 1.26 J/m²). The work functions of 41 faces, nearly all of elements, were 0.31 eV off, and 0.11 eV too low on average. Works between other compounds, and the distance, are unchecked. About a fifth of the library was added after this comparison: most of its magnets, ordered alloys and semimetals, every crystal of over 24 atoms, and those with Pr, Nd or a noble gas.", "properties": {"work of separation": {"bar": "missed, with an error in a change of 1.18 J/m², against a bar of 0.45 and 1.44 for predicting no change", "least_change_taken_as_resolved": "1.45 J/m²"}, "contact potential": {"bar": "missed, with an error in a change of 0.41 eV, against a bar of 0.30 and 0.82 for predicting no change", "least_change_taken_as_resolved": "0.45 eV"}}}, "warnings": ["Nothing tests how far the two crystals would react in time, or whether this interface could be grown. Other faces, endings or oxygen contents can give very different values."], "caution": "Some of these results are doubtful; see the notes after them.", "substrate": {"formula": "ThIr5", "space_group": "P6/mmm", "lattice_lengths_A": [5.281, 5.281, 4.333], "face": "(10-10)", "cells_in_the_ending": 1, "outer_planes_before_relaxing": "Ir, Ir₂ at 0.8 Å, Ir at 1.5 Å", "on_the_relaxed_bare_face": "each element's outermost atom lies at a depth of 0.0 Å for Ir and 2.8 Å for Th", "bare_work_function_eV": 5.63}, "film": {"formula": "Ru", "space_group": "P6_3/mmc", "lattice_lengths_A": [2.699, 2.699, 4.267], "face": "(10-10)", "cells_in_the_ending": 1, "outer_planes_before_relaxing": "Ru, Ru at 0.8 Å, Ru at 2.3 Å", "note": "The lattice lengths are the unstrained crystal's, and the bare levels the strained film's.", "bare_work_function_eV": 4.9}, "fit": "2 cells of Ru(10-10) on 1 of ThIr₅(10-10), with [0001] along [0001], in 22.9 Å² and 38 atoms; the film is strained by +1.5% and −2.2% in the plane and +0.5% along its normal", "values": {"work_of_separation_J_per_m2": 5.45, "shortest_distance_across_A": 2.66, "contact_potential_eV": -0.73}, "standard_errors": {}, "definitions": {"work_of_separation_J_per_m2": "The energy to part the interface into two relaxed slabs, with the film still strained.", "shortest_distance_across_A": "The shortest distance between an atom of the substrate and one of the film.", "contact_potential_eV": "The film's work function less the substrate's, on the bare faces that join."}, "search": ["the learned potential PET-MAD, with D3's dispersion, relaxed 32 placings of 2 pairs of endings, and has a work of separation of 5.89 J/m² for this one", "ThIr₅ ends, before relaxing and in one cell of its face, in Ir, Ir₂ at 0.8 Å, Ir at 1.5 Å", "Ru ends, before relaxing and in one cell of its face, in Ru, Ru at 0.8 Å, Ru at 2.3 Å"], "other_endings": ["in the same DFT with ThIr₅ ending in ThIr, Ir at 1.5 Å, Ir₂ at 2.3 Å, which ranks 0.96 J/m² behind: contact potential +1.36 eV and work of separation 4.53 J/m², with a bare work function of 3.54 eV for ThIr₅ and Ru–Ir nearest across (its joined cell's furthest atom, of Ir, moved 0.21 Å)"], "bonding": "shortest distance across 2.66 Å (Ru–Ir, the film's atom first); contacts within 1.17 times their covalent radii and 0.7 Å of both atoms' shortest: Ru–Ir 52.4 per nm² at 2.66–2.77 Å", "structure": {"cell_A": [[4.333, 0.0, 0.0], [0.0, 5.281, 0.0], [0.0, 0.0, 38.4]], "symbols": "Th Ir Ir Ir Ir Ir Th Ir Ir Ir Ir Ir Th Ir Ir Ir Ir Ir Ru Ru Ru Ru Ru Ru Ru Ru Ru Ru Ru Ru Ru Ru Ru Ru Ru Ru Ru Ru", "substrate_atoms": 18, "positions_from_the_learned_potential_A": [[4.29, 2.4, 7.72], [2.16, 0.15, 7.47], [4.33, 5.08, 8.89], [2.16, 1.02, 9.93], [2.16, 3.68, 9.5], [4.33, 2.53, 10.56], [4.28, 5.22, 12.07], [2.16, 2.68, 11.98], [0.0, 2.64, 13.52], [2.17, 3.96, 14.28], [2.17, 1.32, 14.28], [0.02, 0.0, 15.14], [3.97, 2.65, 16.45], [2.21, 0.02, 16.59], [3.56, 0.01, 19.25], [1.4, 1.35, 18.63], [1.4, 3.95, 18.62], [3.58, 2.65, 19.42], [3.56, 3.97, 30.93], [1.4, 2.65, 30.26], [3.57, 2.65, 28.74], [1.4, 1.33, 27.96], [3.57, 3.97, 26.38], [1.4, 2.65, 25.6], [3.56, 2.65, 24.03], [1.4, 1.32, 23.26], [3.56, 3.99, 21.73], [1.4, 2.65, 21.0], [3.56, 1.33, 30.93], [1.4, 0.01, 30.26], [3.57, 0.01, 28.74], [1.4, 3.97, 27.96], [3.57, 1.33, 26.38], [1.4, 0.01, 25.61], [3.56, 0.01, 24.06], [1.4, 3.98, 23.26], [3.56, 1.31, 21.72], [1.38, 0.01, 20.93]], "relaxed_positions_A": [[4.29, 2.4, 7.72], [2.16, 0.15, 7.47], [4.33, 5.08, 8.89], [2.16, 1.02, 9.93], [2.16, 3.68, 9.5], [4.33, 2.53, 10.56], [4.28, 5.22, 12.07], [2.16, 2.68, 11.98], [0.0, 2.64, 13.52], [2.17, 3.96, 14.28], [2.17, 1.32, 14.28], [-0.0, -0.0, 15.19], [4.09, 2.65, 16.53], [2.17, 0.02, 16.57], [3.77, -0.0, 19.39], [1.61, 1.32, 18.71], [1.61, 3.95, 18.71], [3.77, 2.64, 19.53], [3.73, 3.96, 31.05], [1.57, 2.64, 30.39], [3.74, 2.64, 28.86], [1.57, 1.32, 28.08], [3.74, 3.96, 26.5], [1.57, 2.64, 25.73], [3.74, 2.64, 24.15], [1.58, 1.32, 23.39], [3.75, 3.97, 21.84], [1.59, 2.64, 21.1], [3.73, 1.32, 31.05], [1.57, -0.0, 30.39], [3.74, -0.0, 28.86], [1.57, 3.96, 28.08], [3.74, 1.32, 26.5], [1.57, -0.0, 25.72], [3.74, -0.0, 24.15], [1.58, 3.96, 23.39], [3.75, 1.31, 21.84], [1.57, -0.0, 21.06]], "largest_force_eV_per_A": 0.027}, "notes_on_the_results": {"warnings": ["The joined cell has rearranged, moving an atom of Ir in ThIr₅ by 1.4 Å, and another search could end elsewhere."]}, "run_times": ["structure search with the learned potential PET-MAD and D3 (38 atoms): 87 s on 16 vCPUs (AMD EPYC).", "r²SCAN+rVV10 relaxation of a slab in our DFT code, 5 runs (18 to 38 atoms): 47 to 285 s each on 16 vCPUs (AMD EPYC).", "r²SCAN+rVV10 single point of a slab in our DFT code, 5 runs (18 to 38 atoms): 12 to 92 s each on 16 vCPUs (AMD EPYC, Intel Xeon)."]}